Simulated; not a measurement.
{"material": "amorphous SiO₂/largely crystalline HfO₂ with an oxide layer of 75% Be and 25% Ge", "family": "dipole layers between amorphous silica and largely crystalline hafnia", "design": {"dopant": "Be", "codopant": "Ge", "share": 25}, "added_cations_1e14_per_cm2": {"Be": 5.44, "Ge": 1.81}, "method": "Learned potentials made this structure. NEP89 quenched the two films, and PET-MAD relaxed them, and then, with every mass set to 25 u, melted the middle of the stack at 5000 K, held it at 3200 K for 4.5 ps, cooled it to 1400 K in 9 ps and then to 100 K, and relaxed it. r²SCAN at 500 eV (PAW, Γ point, dipole correction) then relaxed it for up to 12 steps, towards 0.12 eV/Å. Atoms tagged 0 stayed where the potentials put them, and those tagged 2 moved as one body. The undoped stacks' and crystalline oxides' values were calculated beforehand in the DFT code, with the same PAW files. A threshold shift is the vacuum step of a blank, which is the same stack with a layer of HfO₂, less this stack's.", "check_against_measurements": "This method missed its check: for six elements, differences between mean shifts were 0.32 V off, where 0.25 was allowed and predicting no change gives 0.44. That supports a large change's direction, and not its size. The other quantities are unchecked. No measured shift was compared for Be. No measured shift was compared for Ge.", "limits": "There is no silicon channel, gate metal or fixed charge, and the layer was put at the interface by hand. The potentials have no explicit long-range electrostatics. PET-MAD's energies favour large dipoles more than r²SCAN's do, so it probably exaggerates differences between layers. The slab's free faces can set its gap. The melt's height is fixed by an assumed volume for each oxide, which the added thickness mostly repeats.", "note": "This is one small glass. Its step scatters from glass to glass by 0.6 to 1.2 V, depending on the layer, so only the mean of many is a prediction. A state's shares are as the DFT code divides it among the atoms, and another division would give other shares.", "zero_of_the_shifts": "The blank only adds HfO₂ to HfO₂, which should shift nothing, yet its vacuum step lies 0.26 ± 0.05 V from that of the stack with no layer, for an unknown cause. So the zero of these shifts is unsure by about that much, and those from the blank were mostly more negative than the measured ones.", "threshold_shift_of_all_cells_V": {"mean": 0.095, "standard_error": 0.079, "cells": 124, "mean_from_the_stack_with_no_layer": 0.355}, "r2SCAN": {"vacuum_step_hafnia_less_silica_eV": -1.508, "slab_gap_eV": 4.2, "highest_filled_state_shares": {"O": 0.95, "Si": 0.0, "Hf": 0.05, "Be": 0.0, "Ge": 0.0}, "lowest_empty_state_shares": {"O": 0.38, "Si": 0.0, "Hf": 0.62, "Be": 0.0, "Ge": 0.0}, "threshold_shift_V": -0.114, "largest_force_left_eV_per_angstrom": 0.171, "dopants": {"Be": {"effective_coordination_number": 3.48, "oxygen_bond_angstrom": 1.624, "share_of_its_oxygens_on_Si": 0.59, "share_of_its_oxygens_on_Hf": 0.41}, "Ge": {"effective_coordination_number": 3.87, "oxygen_bond_angstrom": 1.758, "share_of_its_oxygens_on_Si": 0.12, "share_of_its_oxygens_on_Hf": 0.75}}, "Si_O_Si_bridges": 43, "oxygens_on_one_Si": 11, "O_O_bonds": 0}, "structure_from_the_learned_potentials": {"cell_angstrom": [10.5, 10.5, 28.0], "elements": "O Si O Si O O O Si Si Si Si O O O O O O O Si O O O O O O O O Si Si O O O Si Si Si Si O O O O O Si O Si Si O O Si O O O Si Si Si O O Si O O O O O O O O O O Si Si O O Si O O O O Hf O Hf O Hf O O O O O O O Hf O O O O Hf O Hf Hf Hf Hf Hf O O O O O O O O Hf Hf O O O O O O O O Hf Hf O O Hf O Hf O O Hf O Hf O Hf O O Hf O Hf O Hf Hf O Hf O O Be O O O O O O Be Be Ge Be Be O Ge O Be O O", "tags": "111000110111011110001100110111010010110011110001111000000001000001000001122112111111121221121221221122221211112111222112122222222112112122121122111111111111111111", "positions_angstrom": [[8.802, 7.478, 11.975], [1.526, 3.128, 10.878], [6.247, 2.778, 9.614], [8.991, 2.382, 6.535], [5.299, 9.043, 7.434], [9.316, 6.219, 5.449], [1.486, 8.66, 12.49], [5.864, 2.743, 13.121], [4.609, 7.704, 8.017], [2.205, 7.189, 12.899], [5.894, 4.21, 10.292], [1.791, 10.247, 10.391], [9.418, 9.768, 7.797], [6.843, 1.477, 12.791], [7.062, 5.291, 9.92], [3.568, 7.028, 11.993], [4.448, 4.886, 9.832], [3.86, 3.095, 8.323], [1.38, 1.75, 6.894], [6.755, 5.609, 5.442], [0.143, 2.431, 10.758], [4.588, 7.816, 9.653], [10.026, 8.776, 5.448], [5.055, 3.831, 6.183], [6.111, 8.024, 11.841], [8.342, 1.27, 10.38], [8.08, 2.36, 7.889], [4.588, 8.084, 11.27], [10.076, 7.005, 11.07], [9.59, 0.912, 12.796], [10.437, 7.407, 7.647], [5.759, 3.818, 11.906], [5.292, 5.45, 6.115], [2.692, 6.386, 6.466], [2.626, 0.851, 9.565], [8.342, 5.941, 9.075], [3.906, 9.54, 11.689], [9.621, 5.775, 10.07], [0.071, 2.704, 6.808], [8.96, 0.892, 5.831], [1.859, 4.278, 9.812], [2.32, 9.887, 11.885], [0.875, 6.384, 11.889], [8.07, 0.651, 13.506], [9.948, 10.167, 6.298], [8.339, 5.241, 7.634], [8.464, 3.611, 5.616], [7.383, 1.666, 9.188], [8.229, 1.178, 15.057], [1.942, 0.682, 12.881], [1.915, 3.528, 12.416], [4.161, 2.634, 6.8], [5.199, 0.071, 7.949], [8.218, 5.172, 6.015], [0.951, 0.298, 6.296], [2.693, 2.35, 6.129], [10.4, 7.28, 6.016], [2.547, 5.174, 7.559], [3.906, 0.121, 8.928], [10.368, 8.31, 10.082], [8.208, 7.57, 8.916], [5.4, 6.366, 7.482], [3.919, 6.022, 5.432], [6.625, 0.3, 8.657], [1.715, 1.569, 8.458], [2.849, 2.023, 10.761], [4.995, 1.237, 6.823], [9.597, 8.398, 8.647], [3.162, 4.442, 8.887], [3.12, 7.67, 7.36], [1.366, 6.71, 5.614], [7.484, 8.052, 12.744], [3.489, 9.78, 17.104], [1.846, 9.799, 22.564], [1.846, 6.301, 22.568], [2.283, 1.456, 15.615], [4.714, 4.659, 18.347], [1.844, 2.798, 22.564], [6.614, 8.079, 18.406], [0.132, 6.29, 18.844], [4.593, 0.913, 18.297], [0.94, 8.364, 16.77], [6.747, 0.989, 17.609], [5.588, 6.418, 18.961], [4.557, 10.136, 14.666], [4.251, 4.551, 20.554], [6.067, 4.474, 16.975], [9.5, 4.556, 20.553], [2.996, 8.05, 22.14], [5.476, 9.704, 18.951], [8.197, 9.408, 18.827], [9.504, 8.049, 20.555], [3.411, 6.859, 16.725], [2.993, 1.049, 22.137], [6.771, 1.052, 20.751], [4.289, 8.453, 15.816], [0.41, 9.799, 21.035], [5.661, 6.3, 21.039], [1.722, 6.653, 15.749], [9.848, 8.135, 18.357], [9.497, 1.055, 20.552], [1.526, 4.551, 20.75], [9.537, 9.803, 22.503], [9.535, 2.803, 22.504], [9.987, 0.769, 17.267], [9.538, 6.301, 22.51], [10.436, 2.547, 15.664], [0.572, 9.69, 18.918], [1.478, 10.328, 17.174], [9.341, 4.676, 18.396], [6.775, 4.552, 20.748], [5.263, 2.775, 18.941], [0.317, 3.301, 18.662], [6.167, 7.956, 16.476], [4.247, 1.05, 20.554], [7.098, 6.3, 22.567], [4.288, 9.802, 22.512], [6.376, 3.306, 14.52], [6.765, 2.743, 16.422], [8.242, 1.051, 22.136], [2.49, 1.359, 18.181], [4.288, 6.298, 22.508], [8.247, 8.05, 22.138], [1.53, 8.05, 20.748], [2.993, 4.548, 22.138], [7.094, 2.803, 22.565], [6.778, 8.049, 20.75], [5.657, 2.802, 21.038], [7.096, 9.799, 22.565], [8.493, 0.923, 18.564], [8.214, 6.668, 18.015], [5.658, 9.8, 21.039], [10.124, 4.489, 13.48], [8.941, 8.637, 16.499], [0.408, 2.801, 21.035], [7.279, 7.126, 14.056], [8.245, 4.551, 22.138], [1.522, 1.05, 20.748], [1.604, 2.942, 17.146], [0.41, 6.302, 21.038], [3.043, 4.134, 17.544], [8.237, 6.91, 15.748], [4.252, 8.056, 20.557], [4.284, 2.8, 22.507], [1.04, 4.895, 12.941], [7.77, 9.569, 13.294], [0.161, 10.271, 15.022], [4.227, 2.162, 13.436], [0.939, 4.791, 16.179], [8.803, 4.868, 16.165], [1.98, 5.81, 13.853], [10.232, 8.721, 15.553], [9.71, 1.067, 15.7], [3.916, 1.186, 15.015], [2.791, 2.134, 12.571], [0.441, 0.426, 13.6], [8.214, 2.992, 18.089], [10.094, 4.174, 15.133], [10.152, 7.158, 15.014], [9.529, 1.551, 11.248], [2.803, 7.92, 14.439], [4.823, 1.889, 16.366]]}, "structure_after_r2SCAN": {"cell_angstrom": [10.5, 10.5, 28.0], "elements": "O Si O Si O O O Si Si Si Si O O O O O O O Si O O O O O O O O Si Si O O O Si Si Si Si O O O O O Si O Si Si O O Si O O O Si Si Si O O Si O O O O O O O O O O Si Si O O Si O O O O Hf O Hf O Hf O O O O O O O Hf O O O O Hf O Hf Hf Hf Hf Hf O O O O O O O O Hf Hf O O O O O O O O Hf Hf O O Hf O Hf O O Hf O Hf O Hf O O Hf O Hf O Hf Hf O Hf O O Be O O O O O O Be Be Ge Be Be O Ge O Be O O", "tags": "111000110111011110001100110111010010110011110001111000000001000001000001122112111111121221121221221122221211112111222112122222222112112122121122111111111111111111", "positions_angstrom": [[8.791, 7.462, 11.889], [1.468, 3.169, 10.809], [6.242, 2.797, 9.587], [8.991, 2.382, 6.535], [5.299, 9.043, 7.434], [9.316, 6.219, 5.449], [1.512, 8.675, 12.54], [5.869, 2.816, 13.017], [4.609, 7.704, 8.017], [2.18, 7.173, 12.945], [5.896, 4.241, 10.241], [1.785, 10.24, 10.371], [9.418, 9.768, 7.797], [6.828, 1.557, 12.646], [7.063, 5.318, 9.899], [3.564, 7.017, 12.05], [4.448, 4.91, 9.8], [3.86, 3.095, 8.323], [1.38, 1.75, 6.894], [6.755, 5.609, 5.442], [0.101, 2.476, 10.598], [4.48, 7.781, 9.632], [10.026, 8.776, 5.448], [5.055, 3.831, 6.183], [6.1, 8.032, 11.628], [8.329, 1.245, 10.34], [8.08, 2.36, 7.889], [4.537, 8.057, 11.231], [10.089, 6.995, 11.032], [9.623, 0.954, 12.622], [10.437, 7.407, 7.647], [5.771, 3.92, 11.846], [5.292, 5.45, 6.115], [2.692, 6.386, 6.466], [2.622, 0.85, 9.554], [8.342, 5.941, 9.075], [3.893, 9.52, 11.654], [9.645, 5.761, 10.04], [0.071, 2.704, 6.808], [8.96, 0.892, 5.831], [1.844, 4.332, 9.787], [2.32, 9.881, 11.862], [0.903, 6.412, 11.862], [8.072, 0.693, 13.291], [9.948, 10.167, 6.298], [8.339, 5.241, 7.634], [8.464, 3.611, 5.616], [7.365, 1.671, 9.169], [8.261, 1.119, 14.824], [1.96, 0.728, 12.78], [1.814, 3.564, 12.356], [4.161, 2.634, 6.8], [5.199, 0.071, 7.949], [8.218, 5.172, 6.015], [0.951, 0.298, 6.296], [2.693, 2.35, 6.129], [10.4, 7.28, 6.016], [2.547, 5.174, 7.559], [3.906, 0.121, 8.928], [10.394, 8.307, 10.065], [8.208, 7.57, 8.916], [5.4, 6.366, 7.482], [3.919, 6.022, 5.432], [6.625, 0.3, 8.657], [1.715, 1.569, 8.458], [2.81, 2.067, 10.715], [4.995, 1.237, 6.823], [9.597, 8.398, 8.647], [3.162, 4.442, 8.887], [3.12, 7.67, 7.36], [1.366, 6.71, 5.614], [7.448, 8.106, 12.535], [3.392, 10.056, 16.894], [1.789, 10.213, 22.191], [1.79, 6.716, 22.195], [2.161, 1.656, 15.313], [4.301, 5.336, 17.9], [1.787, 3.213, 22.191], [6.601, 8.497, 18.111], [0.182, 6.663, 18.502], [4.479, 1.325, 17.995], [0.942, 8.532, 16.529], [6.661, 1.455, 17.375], [5.55, 6.819, 18.614], [4.382, 10.262, 14.474], [4.194, 4.966, 20.182], [5.612, 5.072, 16.55], [9.443, 4.971, 20.18], [2.94, 8.464, 21.767], [5.436, 10.084, 18.582], [8.169, 9.828, 18.468], [9.447, 8.463, 20.182], [3.395, 7.083, 16.875], [2.936, 1.464, 21.764], [6.714, 1.466, 20.378], [4.191, 8.66, 15.698], [0.354, 10.214, 20.662], [5.604, 6.715, 20.666], [1.68, 6.587, 15.878], [9.818, 8.479, 18.035], [9.44, 1.47, 20.179], [1.469, 4.966, 20.377], [9.48, 10.218, 22.13], [9.478, 3.218, 22.131], [10.004, 1.197, 16.985], [9.482, 6.715, 22.137], [10.349, 2.787, 15.242], [0.509, 10.044, 18.565], [1.423, 10.575, 16.81], [9.378, 5.041, 18.022], [6.718, 4.967, 20.376], [5.09, 3.292, 18.429], [0.254, 3.538, 18.452], [6.108, 8.28, 16.208], [4.19, 1.465, 20.181], [7.041, 6.715, 22.194], [4.231, 10.216, 22.139], [6.377, 3.391, 14.408], [6.493, 3.335, 16.403], [8.185, 1.466, 21.763], [2.402, 1.733, 17.826], [4.231, 6.713, 22.135], [8.19, 8.464, 21.766], [1.474, 8.465, 20.375], [2.936, 4.963, 21.765], [7.038, 3.217, 22.192], [6.721, 8.464, 20.377], [5.6, 3.216, 20.665], [7.04, 10.214, 22.192], [8.441, 1.336, 18.227], [8.212, 6.951, 17.732], [5.602, 10.214, 20.666], [9.947, 4.689, 13.233], [8.916, 8.912, 16.211], [0.351, 3.216, 20.662], [7.138, 7.256, 13.866], [8.188, 4.966, 21.765], [1.465, 1.465, 20.375], [1.36, 3.154, 16.799], [0.353, 6.716, 20.666], [2.624, 4.69, 16.832], [8.134, 7.155, 15.521], [4.196, 8.471, 20.184], [4.228, 3.215, 22.134], [0.947, 4.951, 12.869], [7.755, 9.636, 12.979], [0.224, 10.404, 14.867], [4.214, 2.266, 13.248], [0.213, 5.044, 16.26], [8.276, 4.996, 15.754], [1.848, 5.795, 13.922], [10.254, 8.818, 15.333], [9.674, 1.251, 15.422], [3.821, 1.356, 14.8], [2.775, 2.193, 12.43], [0.462, 0.548, 13.449], [8.115, 3.443, 17.865], [9.685, 4.366, 14.861], [10.078, 7.248, 14.883], [9.546, 1.561, 11.123], [2.774, 7.837, 14.485], [4.665, 2.182, 16.087]]}, "run_times": ["melt and quench of 2 cells with the learned potential PET-MAD, 64 runs (162 atoms): 2,275 to 5,627 s each on 4 vCPUs (AMD EPYC, Intel Xeon).", "r²SCAN relaxation, 128 runs (162 atoms): 109 to 960 s each on 16 vCPUs (AMD EPYC, Intel Xeon).", "HSE06 single point, 4 runs (162 atoms): 334 to 816 s each on 16 vCPUs (AMD EPYC, Intel Xeon)."]}